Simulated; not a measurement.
{"formula": "MgCo3P8O24", "space_group": "C2", "property": "electric field gradients and quadrupole couplings", "method": {"name": "r²SCAN+U (U = 2.3 eV on Co)", "program": "dft", "known_error": "In our tests on 74 crystals, none a known magnet or with a U, 83 quadrupole couplings lay typically 10% from the measured ones, but small ones can be far off, and in four salts with nearly degenerate d orbitals Fe's Mössbauer splittings were mostly 1.6 to 3 times too large."}, "notes": ["The gradients are for atoms at rest. Vzz is the tensor's principal value of largest size. A coupling is the size of eQVzz/h, for the isotope's tabulated quadrupole moment Q (Stone, IAEA, INDC(NDS)-0833, 2021). A site's number counts its element's sites in the structure's order.", "The gradients are those of the magnetic state, whose order, uneven filling of the orbitals or slight distortion can give a site a gradient or an asymmetry that the structure's symmetry forbids. Where it makes a site's atoms differ, the largest is given. An NQR line leaves out the hyperfine field of that order, which would split it.", "The remaining notes are on the crystal's structure and ground state.", "In our tests on oxides, the gap in r²SCAN with a U missed measured ones by 0.5 eV on average, and was about as often too wide as too narrow.", "r²SCAN+U can choose the wrong magnetic order, or give one to a crystal that really has none."], "caution": "Some of these results are doubtful; see the notes after them.", "values": {"sites": {"Mg": {"Vzz_1e21_V_per_m2": 0.6, "asymmetry": 0.33, "isotope": "25Mg", "quadrupole_coupling_size_MHz": 2.91, "highest_NQR_line_MHz": 0.856}, "Co1": {"Vzz_1e21_V_per_m2": 9.21, "asymmetry": 0.27, "Vzz_axis": "at 54° to its shortest bond (to O)", "isotope": "59Co", "quadrupole_coupling_size_MHz": 93.5, "highest_NQR_line_MHz": 19.9}, "Co2": {"Vzz_1e21_V_per_m2": -9.0, "asymmetry": 0.88, "Vzz_axis": "at 90° to its shortest bond (to O)", "isotope": "59Co", "quadrupole_coupling_size_MHz": 91.4, "highest_NQR_line_MHz": 18.0}, "P1": {"Vzz_1e21_V_per_m2": -7.37, "asymmetry": 0.58}, "P2": {"Vzz_1e21_V_per_m2": -7.21, "asymmetry": 0.61}, "P3": {"Vzz_1e21_V_per_m2": -6.98, "asymmetry": 0.69}, "P4": {"Vzz_1e21_V_per_m2": -6.97, "asymmetry": 0.7}, "O1": {"Vzz_1e21_V_per_m2": 9.0, "asymmetry": 0.1, "isotope": "17O", "quadrupole_coupling_size_MHz": 5.57, "highest_NQR_line_MHz": 1.67}, "O2": {"Vzz_1e21_V_per_m2": 9.83, "asymmetry": 0.16, "isotope": "17O", "quadrupole_coupling_size_MHz": 6.09, "highest_NQR_line_MHz": 1.82}, "O3": {"Vzz_1e21_V_per_m2": 8.77, "asymmetry": 0.49, "isotope": "17O", "quadrupole_coupling_size_MHz": 5.43, "highest_NQR_line_MHz": 1.56}, "O4": {"Vzz_1e21_V_per_m2": 8.67, "asymmetry": 0.55, "isotope": "17O", "quadrupole_coupling_size_MHz": 5.36, "highest_NQR_line_MHz": 1.53}, "O5": {"Vzz_1e21_V_per_m2": 14.2, "asymmetry": 0.21, "isotope": "17O", "quadrupole_coupling_size_MHz": 8.8, "highest_NQR_line_MHz": 2.62}, "O6": {"Vzz_1e21_V_per_m2": 14.2, "asymmetry": 0.21, "isotope": "17O", "quadrupole_coupling_size_MHz": 8.8, "highest_NQR_line_MHz": 2.62}, "O7": {"Vzz_1e21_V_per_m2": 13.6, "asymmetry": 0.37, "isotope": "17O", "quadrupole_coupling_size_MHz": 8.44, "highest_NQR_line_MHz": 2.47}, "O8": {"Vzz_1e21_V_per_m2": 13.6, "asymmetry": 0.37, "isotope": "17O", "quadrupole_coupling_size_MHz": 8.44, "highest_NQR_line_MHz": 2.47}, "O9": {"Vzz_1e21_V_per_m2": 9.07, "asymmetry": 0.48, "isotope": "17O", "quadrupole_coupling_size_MHz": 5.62, "highest_NQR_line_MHz": 1.62}, "O10": {"Vzz_1e21_V_per_m2": 9.15, "asymmetry": 0.56, "isotope": "17O", "quadrupole_coupling_size_MHz": 5.66, "highest_NQR_line_MHz": 1.61}, "O11": {"Vzz_1e21_V_per_m2": 9.7, "asymmetry": 0.13, "isotope": "17O", "quadrupole_coupling_size_MHz": 6.0, "highest_NQR_line_MHz": 1.79}, "O12": {"Vzz_1e21_V_per_m2": 9.69, "asymmetry": 0.14, "isotope": "17O", "quadrupole_coupling_size_MHz": 6.0, "highest_NQR_line_MHz": 1.79}}}, "structure": {"cell": {"a": 11.792, "b": 8.285, "c": 10.01, "beta": 119.03}, "sites": [["Mg", "2a", 0, 0.0053, 0], ["Co", "2b", 0, 0.8988, 0.5], ["Co", "4c", 0.2494, 0.203, 0.2497], ["P", "4c", 0.0089, 0.6919, 0.2272], ["P", "4c", 0.0099, 0.2155, 0.7281], ["P", "4c", 0.1963, 0.4629, 0.4457], ["P", "4c", 0.1976, 0.4446, 0.9469], ["O", "4c", 0.0288, 0.834, 0.1539], ["O", "4c", 0.0312, 0.0748, 0.6544], ["O", "4c", 0.0462, 0.193, 0.1659], ["O", "4c", 0.0476, 0.7113, 0.6666], ["O", "4c", 0.0757, 0.346, 0.3997], ["O", "4c", 0.0773, 0.5623, 0.9013], ["O", "4c", 0.1438, 0.5989, 0.316], ["O", "4c", 0.1447, 0.309, 0.8171], ["O", "4c", 0.1993, 0.0329, 0.0716], ["O", "4c", 0.2016, 0.8726, 0.5733], ["O", "4c", 0.2332, 0.3763, 0.0979], ["O", "4c", 0.233, 0.5307, 0.5971]], "relaxed_in": "r²SCAN+U (U = 2.3 eV on Co)", "starting_structure": "a guess, made by putting other elements into another crystal's structure, and relaxing or resizing it with learned potentials"}, "ground_state": {"method": "r²SCAN+U", "program": "dft", "energy_above_hull_meV_per_atom": 0, "magnetic_order": "antiferromagnetic"}, "notes_on_the_results": {"notes": ["By Löwdin's projections, Co1's d orbitals hold 7.18 electrons, and dxy + dx²−y² − (dxz + dyz)/2 − dz² is +0.36, with z along the axis of Vzz; Co2's d orbitals hold 7.20 electrons, and dxy + dx²−y² − (dxz + dyz)/2 − dz² is −0.34, with z along the axis of Vzz. These counts move charge from anions to cations, so they compare only between sites with like neighbours, and to about 0.03 electron. A positive imbalance makes Vzz more positive, but uneven p orbitals, which aren't counted, often outweigh it.", "Where the asymmetry is near 1, Vzz's sign and axis say little.", "The remaining notes are on the crystal's structure and ground state.", "The electrons with a U may settle in several states, and this is the lowest that a search found in this cell."]}, "run_times": {"this_property": ["r²SCAN+U single point with electric field gradients (72 atoms, 60 k-points, spin-polarised): 8.6 min on 16 vCPUs (AMD EPYC).", "r²SCAN+U single point (72 atoms, 60 k-points, spin-polarised): 11 min on 16 vCPUs (AMD EPYC).", "Together these used 5.3 vCPU-hours."]}}